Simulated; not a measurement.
{"material": "amorphous Si₅₆Al₃₂Zr₁₂ oxide", "nominal_atomic_percent": {"Al": 11.27, "O": 64.79, "Si": 19.72, "Zr": 4.23}, "how_its_cells_were_made": "The learned potential PET-MAD-S 1.6 cooled 6 melts of about 100 atoms (starting temperature 4000 to 4500 K) at 88 to 99 K/ps, with its pressure corrected to DFT's, to 45% of their starting temperature, and then to 300 K in a few ps. VASP, in r²SCAN+rVV10 without spin, then relaxed each glass's atoms and volume at 0 K. Springs kept the hot anions from pairing. So fast a quench leaves more disorder than a real glass has, and the composition may really crystallise or unmix.", "cell": "Number 3 of 6. One cell's values scatter about the glass's.", "atoms_in_the_cell": {"Al": 12, "O": 66, "Si": 20, "Zr": 4}, "structure": {"method": "A learned potential's quench, last relaxed in r²SCAN+rVV10 by our DFT code.", "cubic_cell_side_angstrom": 11.102, "positions_angstrom": {"Al": [[2.41, 6.17, 1.47], [0.94, 2.23, 8.85], [0.72, 5.61, 5.74], [8.32, 7.7, 7.72], [8.34, 4.27, 6.87], [7.3, 5.04, 9.19], [6.13, 7.55, 2.1], [10.96, 5.35, 0.68], [3.88, 5.33, 10.13], [1.9, 3.1, 0.56], [2.84, 3.26, 5.37], [7.07, 9.14, 10.36]], "O": [[2.26, 1.81, 1.6], [4.71, 2.47, 2.01], [6.28, 8.25, 0.51], [1.05, 3.88, 5.35], [2.53, 9.29, 4.03], [8.15, 4.82, 3.67], [9.61, 8.06, 3.75], [9.72, 7.8, 6.39], [4.54, 8.56, 2.32], [3.08, 2.16, 4.08], [7.07, 8.42, 3.35], [2.5, 5.5, 9.16], [2.06, 8.65, 6.7], [3.53, 4.84, 5.29], [9.3, 2.2, 9.83], [5.06, 9.76, 4.65], [7.67, 3.45, 8.36], [11.0, 10.17, 6.41], [6.38, 5.87, 1.72], [0.07, 1.06, 7.95], [4.67, 1.39, 10.73], [7.0, 7.87, 9.06], [9.65, 3.37, 6.25], [10.22, 5.67, 5.07], [1.49, 4.7, 1.14], [10.83, 9.44, 0.59], [5.52, 5.64, 9.23], [5.67, 6.11, 4.22], [0.61, 6.24, 7.47], [0.98, 7.12, 0.93], [9.89, 5.61, 2.04], [7.95, 5.32, 10.74], [8.4, 0.96, 7.52], [8.45, 10.07, 10.68], [3.89, 0.02, 2.65], [8.48, 10.24, 4.74], [1.4, 6.94, 4.87], [3.32, 6.01, 2.92], [6.86, 1.24, 9.54], [2.29, 0.37, 6.67], [10.26, 3.5, 1.02], [5.54, 7.1, 7.0], [0.83, 8.34, 9.57], [8.8, 10.01, 2.13], [2.39, 9.24, 0.36], [5.58, 10.14, 10.13], [8.23, 5.86, 7.87], [9.97, 0.81, 0.82], [7.8, 6.76, 5.22], [7.35, 8.95, 6.74], [9.42, 9.04, 8.31], [11.02, 5.52, 10.03], [6.0, 3.76, 0.05], [6.9, 4.38, 5.91], [3.59, 2.61, 6.77], [4.67, 0.53, 8.12], [3.89, 7.45, 5.09], [3.72, 6.57, 0.31], [0.65, 2.35, 10.6], [10.14, 3.21, 3.59], [3.52, 3.71, 10.97], [0.72, 3.8, 8.2], [2.55, 1.66, 8.97], [7.95, 3.6, 1.68], [4.32, 7.95, 9.27], [0.14, 1.45, 5.32]], "Si": [[8.51, 9.24, 3.48], [9.26, 4.18, 2.55], [5.53, 7.2, 8.57], [4.0, 5.98, 4.34], [2.38, 8.17, 5.21], [10.2, 2.21, 0.08], [8.11, 1.9, 8.79], [9.44, 7.03, 4.98], [0.94, 8.53, 0.08], [10.7, 2.99, 5.1], [7.1, 4.71, 0.88], [3.3, 1.3, 7.61], [9.52, 10.35, 0.73], [0.94, 5.26, 8.81], [0.67, 0.52, 6.56], [7.08, 5.34, 4.67], [4.0, 9.71, 3.42], [5.41, 0.56, 9.56], [3.44, 1.6, 2.66], [4.79, 2.77, 0.44]], "Zr": [[4.21, 8.64, 0.04], [8.92, 10.33, 6.7], [0.32, 8.38, 7.68], [6.03, 8.22, 5.38]]}}, "density": {"method": "The volume that VASP's r²SCAN+rVV10 gave after the learned potential's quench.", "known_error": "It was 4% from the measured density (root mean square) in 45 oxide glasses and dense films.", "g_per_cm3": 2.8}, "thermal_conductivity": {"method": "Calculated by the harmonic theory of Allen and Feldman, in r²SCAN+rVV10 without spin, by our plane-wave PAW DFT code. That relaxed the cell's atoms again at its volume, to 0.003 eV/Å, and found its force constants by perturbation theory, at 500 eV and Γ. They were interpolated to 4×4×4 wavevectors, with the long-ranged forces of the Born charges. A mode's diffusivity sums its couplings to the others by the heat flux, and we gave that sum's delta function a Gaussian's standard deviation of 1.5 meV, which is four spacings of the lower half of the modes. The modes have Bose–Einstein statistics, and the structure is frozen at every temperature. Anharmonicity, the long free paths of sound waves, any electrons' heat and a film's interfaces are left out.", "known_error": "It usually reads low, and it failed its check on films. For about 55 bulk oxide glasses at room temperature, it gave a median 0.8 of the measured value, and 0.65 to 1.1 for eight in ten. About a quarter of those were measured as diffusivities, which we multiplied by our own heat capacities. For 19 oxide and nitride films the median was 0.8 too, but that range was 0.5 to 1.6, and it predicted the changes between one laboratory's films no better than assuming none. In–Zn and In–Ga–Zn oxides read 0.45 to 0.75, and no oxide of Hf or Zr could be checked. Other temperatures are nearly unchecked, and the cold values can be much lower still, as Si₃N₄'s was at 100 K.", "at_300_k_w_per_m_k": 0.927, "along_x_y_and_z_at_300_k_w_per_m_k": [0.897, 0.913, 0.973], "by_temperature_w_per_m_k": {"100 K": 0.449, "150 K": 0.635, "200 K": 0.765, "250 K": 0.858, "300 K": 0.927, "400 K": 1.02, "500 K": 1.08, "600 K": 1.11}}, "dielectric_response": {"method": "Perturbation theory in r²SCAN+rVV10 by our DFT code, on a shifted 2×2×2 mesh, with the ions' part from the harmonic modes at Γ. One soft mode can dominate that part in a cell.", "known_error": "These weren't themselves checked against measurements. In 356 oxide cells both constants were a median 2% above those of a method in VASP, whose static constant erred by about 25% against measured oxides. That one was 1.6 to 1.8 times too high for five of nine films with much La or Zr, and only 0.4 to 0.6 of the four highest measured constants, those of Nb₂O₅, SrTa₂O₆, LaLuO₃ and a bismuth borate.", "electronic_dielectric_constant": 2.55, "static_dielectric_constant": 6.23, "mean_born_charges_e": {"Al": 2.72, "O": -1.76, "Si": 3.3, "Zr": 4.4}}, "run_times": ["r²SCAN+rVV10 relaxation, perturbation theory with a field and Allen–Feldman sums in our DFT code (102 atoms): 412 s on 16 vCPUs (AMD EPYC)."]}